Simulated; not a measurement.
{"formula": "CaTiVIr2", "space_group": "I-4m2", "property": "relaxed structure and formation energy", "method": {"name": "r²SCAN", "program": "dft", "known_error": "On alloys and other crystals with few anions or none in our tests, it missed measured formation enthalpies by 0.05 eV per atom and volumes by 1.5% on average. Its competing phases and elements may have used any of our builds. Put on one zero, their energies agreed within 0.13 meV per atom in nine of ten, but about one magnetic run in fifty ended in another state."}, "notes": ["A learned potential took the relaxation's first steps, and DFT finished it. No distortion of lower symmetry was looked for, except any that an order of spins or orbitals brings, so the crystal may be unstable against one.", "The values with spin–orbit coupling rest on a further run, with no atom moved. All the others leave it out.", "The hull is built from a list of measured and predicted phases of these elements, in the same method. Most of those were relaxed by a learned potential and then loosely by DFT, which in a few left the potential's cell as it was.", "In our tests the cohesive energies of 22 transition metals missed by 0.4 eV per atom on average, and a compound carries its elements' errors in proportion.", "The states at the Fermi level are averaged over about 0.1 eV.", "Our list of phases has no other structure of this formula, so none was compared."], "structure": {"cell": {"a": 4.23, "c": 10.442}, "sites": [["Ca", "2a", 0, 0, 0], ["Ti", "2c", 0, 0.5, 0.25], ["V", "2d", 0, 0.5, 0.75], ["Ir", "4e", 0, 0, 0.3761]], "relaxed_in": "r²SCAN", "before_relaxation": {"source": "a calculated one from the Alexandria database", "space_group": "I-4m2", "cell": {"a": 4.254, "c": 10.507}, "sites": [["Ca", "2a", 0, 0, 0], ["Ti", "2c", 0, 0.5, 0.25], ["V", "2d", 0, 0.5, 0.75], ["Ir", "4e", 0, 0, 0.3759]]}}, "values": {"formation_energy_eV_per_atom": -0.644, "energy_above_hull_meV_per_atom": 39, "cohesive_energy_eV_per_atom": 5.78, "band_gap_eV": 0.0, "states_at_fermi_level_per_eV_per_atom": 0.71, "unenhanced_sommerfeld_coefficient_mJ_per_K2_per_mol_of_atoms": 1.68, "density_g_per_cm3": 9.3, "volume_Å3_per_atom": 18.69, "magnetic_order": "none", "formation_energy_with_spin_orbit_eV_per_atom": -0.645, "band_gap_with_spin_orbit_eV": 0.0, "states_at_fermi_level_with_spin_orbit_per_eV_per_atom": 0.72, "dimensions_of_bonding": 3, "is_polar": false, "nearest_neighbours_Å": {"Ti–Ir": 2.49, "V–Ir": 2.49, "Ca–Ir": 3.26}, "neighbours": {"Ca": "8 Ir at 3.26 Å, 4 Ti at 3.36 Å and 4 V at 3.36 Å", "Ti": "4 Ir at 2.49 Å, 4 V at 2.99 Å and 4 Ca at 3.36 Å [distorted cuboctahedron]", "V": "4 Ir at 2.49 Å, 4 Ti at 2.99 Å and 4 Ca at 3.36 Å [distorted cuboctahedron]", "Ir": "2 Ti at 2.49 Å, 2 V at 2.49 Å, 1 Ir at 2.59 Å and 4 Ca at 3.26 Å"}, "lowest_mixture_of_other_formulas": [{"formula": "Ti5VIr6", "space_group": "Immm", "share_of_atoms": 0.4, "formation_energy_eV_per_atom": -0.92, "structure_is_from": "Alexandria"}, {"formula": "V3Ir", "space_group": "Pm-3n", "share_of_atoms": 0.222, "formation_energy_eV_per_atom": -0.563, "structure_is_from": "the Materials Project"}, {"formula": "Ca2TiIr3", "space_group": "P6_3/mmc", "share_of_atoms": 0.2, "formation_energy_eV_per_atom": -0.663, "structure_is_by_analogy": true}, {"formula": "Ca3Ir", "space_group": "Pnma", "share_of_atoms": 0.178, "formation_energy_eV_per_atom": -0.327, "structure_is_from": "Alexandria"}], "energy_above_that_mixture_meV_per_atom": 39}, "notes_on_the_results": {"notes": ["The formation energy is relative to fcc Ca, ω-Ti (lower in r²SCAN than its usual form), bcc V and fcc Ir.", "No lower state came from starting with parallel or opposed spins. The first, coarse run had moments, which died in the relaxation."]}, "run_times": {"relaxation_and_ground_state": ["The learned potential PET-OMat, first guess at the structure, which DFT may not use (5 atoms): 9 s on 4 vCPUs (AMD EPYC).", "r²SCAN single point, 9 runs: from 8 s (5 atoms, 576 k-points, light settings) to 53 s (10 atoms, 256 k-points, spin-polarised, light settings) on 4 vCPUs (AMD EPYC), summing to 3.2 min.", "r²SCAN single point (10 atoms, 288 k-points, spin-polarised, light settings): 25 s on 16 vCPUs (AMD EPYC).", "r²SCAN relaxation, 2 runs (5 atoms, 400 k-points, spin-polarised, 5 steps): 40 to 53 s each on 4 vCPUs (AMD EPYC).", "r²SCAN single point with band energies (5 atoms, 512 k-points, bands at 210 k-points): 26 s on 4 vCPUs (AMD EPYC).", "r²SCAN single point with density of states (5 atoms, 243 k-points, 1,944-point k-mesh for the density of states): 21 s on 4 vCPUs (AMD EPYC).", "r²SCAN+SOC single point with density of states (5 atoms, 243 k-points, 1,944-point k-mesh for the density of states): 17 s on 16 vCPUs (AMD EPYC).", "Together these used 34 vCPU-minutes."]}}